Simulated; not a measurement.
{"fragment": "Ni(CH3CH(CH3)NCHCHNC(CH3)CH3)(iPr-dad)", "formula": "NiC16H31N4", "abbreviations": {"iPr-dad": "1,4-diisopropyl-1,4-diazabutadiene, C8H16N2"}, "face": "Ni(111)", "about": "Part of a network of reactions for the thermal atomic layer deposition of Ni on itself. The slab was cut from the crystal at rev-vdW-DF2's lattice (a = 3.497 Å), and is 6.1 Å thick, with its lowest 50% of atoms held. It's a magnet in rev-vdW-DF2, with up to 0.7 μB on an atom, and the learned potentials that proposed its structures take no spin. In rev-vdW-DF2's tests of this slab with Cl, CO and an adatom, a finer k-mesh than the energies' moved an energy of adsorption by up to 0.01 eV (0.8%), a wider cell (where the site was the same) by 0.007 eV (0.4%), and more held layers by 0.01 eV (0.6%), where the percentages are of those energies' mean size. r²SCAN+rVV10 makes the clean slab a stronger magnet than rev-vdW-DF2 does (0.81 μB an atom against 0.65), and can stand apart on it: counted from CH₄ and H₂, it puts a C atom 0.48 eV higher, against at most 0.13 on the pure metals without spin.", "method": "Plane-wave PAW DFT. rev-vdW-DF2 made the structures and vibrations, from starts that learned potentials proposed, and r²SCAN+rVV10, optB88-vdW and RPBE are single points on those structures. optB88-vdW is close kin to rev-vdW-DF2, so their agreement shows little, and RPBE has no dispersion, so it binds large fragments too weakly. A star marks what is adsorbed. Each fragment is alone in its cell on a clean face, where a film that grows is crowded and rough. Energies are electronic, with no zero-point energy unless they say so. The slab is Ni100, with its lowest 50 atoms held, in a cell of 1.32 nm² by 25 Å, with a dipole correction. Its k-mesh is 2×2 shifted for structures and 2×2 shifted for energies, which are extrapolated from a Gaussian smearing of 0.2 eV. Each energy had a search for lower electronic states. rev-vdW-DF2's also tested for a magnet, and the other methods have spin only where it found one. Free molecules and solids were relaxed in rev-vdW-DF2 too, in cells and meshes of their own, and each method has one cutoff for them and the slab. Atoms count as bonded within 1.22 times the sum of their covalent radii plus 0.1 Å, and hollows of different stacking aren't told apart. Wavenumbers are with the slab held still, so by the reduced mass the stretch of a bond to one of its atoms is too low, by up to about half where that atom is much the lighter.", "search": "The learned potential PET-MAD relaxed 112 starts, which were made by docking it at random sites. It then tried 96 changes to the lowest. Another learned potential relaxed 144 more starts. DFT relaxed 5 of the proposed structures. Its state came from none of those searches' starts, but from a second search or a saddle's descent.", "known_errors": ["Against 9 binding energies of H, O and small molecules on Ru, Rh and Ir, derived from measurements, the mean absolute error was 0.33 eV (29% of the mean size) in rev-vdW-DF2, 0.49 (43%) in r²SCAN+rVV10, 0.33 (29%) in optB88-vdW and 0.29 (25%) in RPBE. In rev-vdW-DF2, all of them were too strong. RPBE's error is mostly that of NH₃ and two alkanes, which it binds too weakly or not at all. In rev-vdW-DF2, 7 differences between them of over 0.2 eV (0.61 on average) were 25% off, and 100% had the right sign. So rev-vdW-DF2 missed our pass mark (0.2 eV and 25%, with differences under 50% off and 85% right in sign). Trends between faces are barely tested. No measured case had a halogen, a precursor or a large ligand, or was on Mo or a compound.", "In all 26 whole reactions that were checked against tabulated enthalpies (of metal halides, carbonyls and RuO₄), all four methods put the way from the gaseous precursor to the film too far uphill, by a mean 1.6 to 1.9 eV a molecule (47% to 57% of the mean size). Their spread doesn't show this error, and how it's shared among the steps is unknown.", "A random 75 early fragments were searched again, about three times as hard and from another seed. In rev-vdW-DF2 that found a state over 0.1 eV lower (3% of a mean formation energy) in 6 of them, by at most 0.8 eV. The larger ones among them had had about 50 to 65 starts on PET-MAD, where later ones have 112."], "first_starts_that_became_something_else_on_PET-MAD": {"Ni(CH3CH(CH3)NCHCHNC(CH3)CH3)(CH3CH(CH3)NCHCNCH(CH3)CH3)* + H*": 11, "Ni(CH3CH(CH3)NCHCNC(CH3)CH3)(iPr-dad)* + H*": 4, "Ni(CH3CH(CH3)NCHCHNC(CH3)CH3)(CH3CH(CH3)NC)2* + 2 H*": 2, "Ni(CH3CH(CH3)NCCHNC(CH3)CH3)(iPr-dad)* + H*": 2, "others": 7}, "formation_energy_eV": {"reaction": "Ni(solid) + 16 CH4(g) + 4 NH3(g) → Ni(CH3CH(CH3)NCHCHNC(CH3)CH3)(iPr-dad)* + 22.5 H2(g)", "rev-vdW-DF2": 12.45, "r²SCAN+rVV10": 13.82, "optB88-vdW": 12.14, "RPBE": 20.44, "range": "8.30 eV, 56% of their mean size (1.68 eV without RPBE)", "signs": "agree"}, "in_rev-vdW-DF2": {"bonded": "Ni to 3 Ni; N to 1 Ni (×3); C to 2 Ni; C to 1 Ni (×3); N to 2 Ni", "bonds_to_the_slab_Å": {"Ni1–Ni(s)": [2.38, 2.38, 2.57], "N12–Ni(s)": [1.99], "C13–Ni(s)": [2.09, 2.24], "C15–Ni(s)": [1.95], "N17–Ni(s)": [1.98, 1.98], "N37–Ni(s)": [1.92], "C38–Ni(s)": [1.96], "C40–Ni(s)": [2.13], "N42–Ni(s)": [2.08]}, "own_bonds_Å": {"C2–C6": 1.51, "C6–C8": 1.53, "Ni1–N12": 1.91, "C6–N12": 1.49, "N12–C13": 1.42, "C13–C15": 1.45, "C15–N17": 1.42, "N17–C18": 1.5, "C18–C20": 1.53, "C18–C24": 1.53, "C28–C32": 1.5, "C32–C33": 1.48, "C32–N37": 1.3, "N37–C38": 1.43, "C38–C40": 1.44, "Ni1–N42": 1.89, "C40–N42": 1.4, "N42–C43": 1.5, "C43–C45": 1.52, "C43–C49": 1.53}, "bader_charge_e": -0.92, "bader_charges_e": {"Ni1": 0.43, "C2": 0.01, "C6": 0.32, "C8": 0.02, "N12": -1.0, "C13": 0.17, "C15": 0.26, "N17": -0.99, "C18": 0.33, "C20": 0.02, "C24": 0.01, "C28": 0.01, "C32": 0.62, "C33": -0.0, "N37": -1.13, "C38": 0.21, "C40": 0.27, "N42": -1.0, "C43": 0.31, "C45": 0.0, "C49": 0.02}, "work_function_eV": {"clean": 5.34, "with_it": 3.34}, "d_band_centre_of_the_bonded_atoms_when_clean_eV": -1.46, "moment_of_the_cell_μB": {"clean": 64.57, "with_it": 62.47}, "largest_move_of_a_slab_atom_Å": 0.2, "wavenumbers_cm-1": "65 65 68 69 82 87 93 96 100 110 117 125 141 146 155 161 170 188 193 197 203 210 213 215 225 231 246 247 256 260 287 310 336 359 365 374 384 392 400 403 414 451 470 475 481 487 490 506 528 592 595 627 695 759 790 816 822 829 830 874 882 890 899 903 908 912 916 919 922 932 933 940 961 1030 1038 1051 1070 1082 1094 1100 1102 1121 1125 1132 1137 1142 1157 1164 1214 1244 1255 1278 1281 1298 1299 1309 1310 1324 1328 1331 1336 1337 1342 1347 1355 1356 1360 1387 1387 1400 1402 1404 1407 1414 1416 1417 1421 1428 1435 1437 1440 1446 1447 1459 1566 2608 2830 2860 2860 2866 2882 2912 2917 2919 2921 2929 2930 2939 2944 2951 2962 2987 2988 2988 2989 2990 2997 2998 3001 3003 3008 3009 3013 3016 3020 3048", "poses_and_their_eV_above_it_on_the_structures_mesh": [["Ni to 3 Ni; N to 1 Ni (×3); C to 2 Ni; C to 1 Ni (×3); N to 2 Ni", 0.0], ["Ni to 4 Ni; N to 1 Ni (×4); C to 1 Ni (×4)", 0.34], ["Ni to 3 Ni; N to 2 Ni; N to 1 Ni (×3); C to 1 Ni (×3)", 0.36], ["Ni to 3 Ni; N to 1 Ni (×2); C to 1 Ni (×4); N to 2 Ni (×2)", 0.64]], "structure_Å": "Ni1 0.00 0.00 1.92; C2 1.77 -2.10 3.27; H3 2.31 -2.04 2.31; H4 2.35 -2.75 3.95; H5 1.71 -1.09 3.71; C6 0.39 -2.68 3.05; H7 0.49 -3.70 2.63; C8 -0.38 -2.76 4.38; H9 -0.51 -1.75 4.80; H10 0.18 -3.38 5.10; H11 -1.37 -3.21 4.24; N12 -0.39 -1.86 2.08; C13 -1.58 -2.53 1.70; H14 -1.56 -3.65 1.88; C15 -2.90 -1.95 1.85; H16 -2.98 -1.04 2.45; N17 -4.05 -2.75 1.66; C18 -4.81 -3.12 2.90; H19 -5.87 -3.16 2.61; C20 -4.62 -2.11 4.04; H21 -5.33 -2.35 4.86; H22 -3.60 -2.17 4.46; H23 -4.81 -1.08 3.73; C24 -4.39 -4.51 3.37; H25 -4.55 -5.22 2.54; H26 -4.99 -4.83 4.24; H27 -3.33 -4.54 3.65; C28 3.80 1.06 4.41; H29 3.69 0.34 5.24; H30 4.73 1.63 4.61; H31 2.96 1.75 4.42; C32 3.93 0.33 3.11; C33 4.76 -0.90 3.07; H34 5.79 -0.61 2.77; H35 4.81 -1.40 4.05; H36 4.41 -1.60 2.30; N37 3.43 0.79 2.01; C38 2.90 2.13 1.96; H39 3.59 2.88 2.37; C40 1.52 2.55 2.00; H41 1.44 3.59 2.34; N42 0.32 1.84 2.17; C43 -0.58 2.55 3.14; H44 -0.67 3.60 2.79; C45 -1.97 1.94 3.20; H46 -2.61 2.53 3.88; H47 -2.46 1.93 2.21; H48 -1.92 0.90 3.57; C49 0.06 2.54 4.54; H50 -0.60 3.05 5.26; H51 1.03 3.05 4.55; H52 0.20 1.50 4.88; Ni(s) 0.06 -1.84 0.13; Ni(s) -1.27 0.37 -0.06; Ni(s) 1.25 0.28 -0.09; Ni(s) -1.24 -3.97 0.02; Ni(s) -2.44 -1.75 -0.04; Ni(s) -3.78 -3.97 0.12; Ni(s) -4.94 -1.83 0.16; Ni(s) 3.70 0.32 0.17; Ni(s) 2.47 2.53 0.09; Ni(s) -0.01 2.42 0.20"}, "doubts": ["Some of these results are doubtful; see the notes after them."], "notes_on_the_results": {"doubts": ["It changes the cell's moment by -2.1 μB in rev-vdW-DF2, but by +0.2 in r²SCAN+rVV10, so their magnetic states may differ."]}, "run_times": ["a search for a fragment's poses with the learned potential PET-MAD (152 atoms): 2,027 s on 16 vCPUs (AMD EPYC).", "relaxations with a learned potential, and not DFT (152 atoms): 47 s on one shared H100.", "rev-vdW-DF2 relaxation of a slab, 6 runs (100 to 152 atoms): 535 to 1,395 s each on 16 vCPUs (AMD EPYC, Intel Xeon).", "rev-vdW-DF2 single point on a slab, with a search for lower electronic states, 3 runs (100 to 152 atoms): 339 to 577 s each on 16 vCPUs (AMD EPYC, Intel Xeon).", "r²SCAN+rVV10 single point on a slab, with a search for lower electronic states, 2 runs (100 to 152 atoms): 732 to 1,045 s each on 16 vCPUs (AMD EPYC, Intel Xeon).", "optB88-vdW single point on a slab, with a search for lower electronic states, 2 runs (100 to 152 atoms): 386 to 526 s each on 16 vCPUs (Intel Xeon).", "RPBE single point on a slab, with a search for lower electronic states, 2 runs (100 to 152 atoms): 322 to 389 s each on 16 vCPUs (AMD EPYC, Intel Xeon).", "rev-vdW-DF2 force constants of an adsorbate by finite differences in the DFT code, 9 runs (152 atoms): 1,616 to 2,475 s each on 16 vCPUs (AMD EPYC, Intel Xeon)."]}